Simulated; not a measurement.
{"conductor": "NiAl (CsCl type)", "boundary": "Σ5 (310)[001] symmetric tilt boundary", "disorientation_deg": 36.9, "guest": "Ta in place of Al", "series": ["The resistance that guests add to the Σ5 (310)[001] symmetric tilt boundary of NiAl (CsCl type)", "The resistance that Ta adds to conductors' grain boundaries"], "method": "Landauer transmission at zero bias between two semi-infinite perfect crystals, from plane-wave PAW DFT in our DFT code, in r²SCAN, PBEsol and LAK (the meta-GGA of Lebeda, Aschebrock and Kümmel), all on one structure. The junction's potential comes from a slab of 110 atoms, with about 15 Å or more of each crystal, k-points that span 38 Å or more, a Gaussian smearing of 0.1 eV and no search for lower electronic states. Each crystal's potential comes from a bulk run of its own. The plane waves fade out smoothly around 480 eV in r²SCAN, 360 eV in PBEsol and 570 eV in LAK. The conductance per area, G, is averaged over the electrons' energies at 300 K, with the atoms at rest, and is summed over 775 inequivalent k-points in r²SCAN, which the program refined. With G₁ and G₂ the perfect crystals' ballistic conductances, the specific resistance is 1/G − (1/G₁ + 1/G₂)/2, a formula that takes the arriving electrons' directions to be randomised. 1 fΩ m² is 10⁻¹⁵ Ω m². Those sizes and methods are of the cell with 3.86 guests per nm². The clean boundary has the same cutoffs, in its own repeat.", "structure_found_by": "The clean boundary is flat, ordered and at 0 K. 664 trials on interatomic potentials, ranked by the learned potential PET-MAD, proposed its forms, at the crystal's own composition. r²SCAN relaxed the best in a periodic bicrystal, whose boundaries are about 13 Å apart, and this is the lowest that ended soundly, or the simplest that ties with it. It was then set between two perfect crystals at r²SCAN's lattice, which were held at the offset of that bicrystal's grains, and r²SCAN relaxed the 19 Å between them again, in a slab with about 7 Å or more of each. At 1.29 guests per nm², a learned potential proposed the guest's sites, r²SCAN relaxed 4 of them, and the lowest sound one was taken. Each denser cell starts from that site in a smaller repeat, with no new search, so it needn't be the lowest form at its coverage, and whether it would form wasn't calculated. Every cell was relaxed as a bicrystal with guests at one of its two boundaries, whose grains could part and slide, and then between perfect crystals as the clean one was. The guests are an ordered array, and not a random one. The dilute guest had no moment over 0.1 μB, so no cell has spin.", "tests": "On 15 ordered grain boundaries in 11 conductors, 25 Å of each crystal in the slab changed the resistance by at most 0.5%. Relaxing a region about 10 Å thicker around each of those boundaries changed its resistance by at most 2%. As a second code, SIESTA with TBtrans repeated 200 of our smaller ordered boundaries in PBEsol, on the same structures and by the same formula. Of those, 95 had a guest, and 183 were drawn at random. It gave no result on 2 more. Our DFT code's whole resistance differed from SIESTA's by a median 1.3%, and by at most 20%. In seven null tests, in which the guest was the host's own atom in a shaken supercell, the resistance came within 1.5% of the clean boundary's, and our margin for a real change is twice that. Without the refined run, what the guests add in the main method moved by a median 0.2% of the clean boundary's resistance, and by at most 3%, in 51 cells of 19 cases. A null test at copper's coherent twin was then 3.6% off, so without that run the margin is 7% at a boundary that reflects under a tenth.", "lab_check": "We found no usable measurement of what a known amount of an impurity adds to a boundary's resistance. On elemental metals' clean boundaries this method missed its lab check, as in earlier studies, since real polycrystals resisted up to several times as much.", "the_dilute_site": {"about": "In r²SCAN, PBEsol and RPBE, on r²SCAN's structures, scaled to each method's lattice, at a fixed length and at 0 K. A negative energy favours the boundary over the guest's lowest such site in the bulk. In 20 tests, twice the area moved such an energy by about 0.04 eV on average (3 to 6% of the mean size), and by 0.2 eV at most. The lab check above isn't of these energies.", "sort": "in place of Al", "distance_from_the_boundary's_plane_A": 1.7, "segregation_energy_eV": {"r²SCAN": -0.52, "PBEsol": -0.46, "RPBE": -0.4}}, "by_coverage": [{"guests_per_nm2": 1.29, "guests'_spacing_along_their_rows_and_between_those_A": [8.6, 9.0], "doubts": ["Some of these results are doubtful; see the notes after them."], "results": {"r²SCAN": {"specific_resistance_fOhm_m2": 0.81, "conductance_per_fOhm_m2": 0.5527, "perfect_crystal's_ballistic_conductance_per_fOhm_m2": 1.0, "percent_of_channels_reflected": 44.8, "program's_estimate_of_the_k_sum's_error_in_the_conductance_percent": 0.9}, "PBEsol": {"specific_resistance_fOhm_m2": 0.79, "conductance_per_fOhm_m2": 0.5605, "perfect_crystal's_ballistic_conductance_per_fOhm_m2": 1.01, "percent_of_channels_reflected": 44.3, "program's_estimate_of_the_k_sum's_error_in_the_conductance_percent": 0.9}, "LAK": {"specific_resistance_fOhm_m2": 0.826, "conductance_per_fOhm_m2": 0.5468, "perfect_crystal's_ballistic_conductance_per_fOhm_m2": 0.997, "percent_of_channels_reflected": 45.2, "program's_estimate_of_the_k_sum's_error_in_the_conductance_percent": 0.8}}, "clean_boundary's_specific_resistance_fOhm_m2": {"r²SCAN": 0.575, "PBEsol": 0.556, "LAK": 0.595}, "added_resistance_fOhm_m2": {"r²SCAN": 0.236, "PBEsol": 0.234, "LAK": 0.231}, "added_as_percent_of_the_clean": {"r²SCAN": 41, "PBEsol": 42, "LAK": 39}, "agreement": "All 3 methods with a value have it raise the resistance, by 39% to 42%.", "in_r²SCAN": {"guest's_neighbours_within_1.25_times_its_shortest_bonds_A": {"Ni": [2.46, 2.46, 2.58, 2.58, 2.6, 2.6, 2.61, 2.61], "Al": [2.87, 2.9, 2.9, 2.97]}, "widening_over_the_clean_boundary_A": 0.01, "grains'_slide_from_the_start_A": 0.16, "largest_change_in_a_distance_under_3.5_A_from_the_start_A": 0.12, "guest's_Bader_charge_e": "left out, as the program doubted its basins"}, "notes_on_the_results": {"doubts": ["In r²SCAN and PBEsol and LAK this cell or the clean one lacks the second, refined self-consistent run, so their difference is less sure."]}}, {"guests_per_nm2": 3.86, "guests'_spacing_along_their_rows_and_between_those_A": [2.9, 9.0], "doubts": ["Some of these results are doubtful; see the notes after them."], "results": {"r²SCAN": {"specific_resistance_fOhm_m2": 0.875, "conductance_per_fOhm_m2": 0.5338, "perfect_crystal's_ballistic_conductance_per_fOhm_m2": 1.0, "percent_of_channels_reflected": 46.7, "program's_estimate_of_the_k_sum's_error_in_the_conductance_percent": 0.8}, "PBEsol": {"specific_resistance_fOhm_m2": 0.843, "conductance_per_fOhm_m2": 0.5446, "perfect_crystal's_ballistic_conductance_per_fOhm_m2": 1.01, "percent_of_channels_reflected": 45.9, "program's_estimate_of_the_k_sum's_error_in_the_conductance_percent": 0.7}, "LAK": {"specific_resistance_fOhm_m2": 0.906, "conductance_per_fOhm_m2": 0.5243, "perfect_crystal's_ballistic_conductance_per_fOhm_m2": 0.999, "percent_of_channels_reflected": 47.5, "program's_estimate_of_the_k_sum's_error_in_the_conductance_percent": 0.7}}, "clean_boundary's_specific_resistance_fOhm_m2": {"r²SCAN": 0.575, "PBEsol": 0.556, "LAK": 0.595}, "added_resistance_fOhm_m2": {"r²SCAN": 0.3, "PBEsol": 0.287, "LAK": 0.311}, "added_as_percent_of_the_clean": {"r²SCAN": 52, "PBEsol": 52, "LAK": 52}, "agreement": "All 3 methods with a value have it raise the resistance, by 52%.", "in_r²SCAN": {"guest's_neighbours_within_1.25_times_its_shortest_bonds_A": {"Ni": [2.52, 2.52, 2.65, 2.65, 2.74, 2.74, 2.75, 2.75, 2.97, 2.97], "Ta": [2.86, 2.86], "Al": [2.88]}, "widening_over_the_clean_boundary_A": 0.05, "grains'_slide_from_the_start_A": 0.5, "largest_change_in_a_distance_under_3.5_A_from_the_start_A": 0.72, "guest's_Bader_charge_e": "left out, as the program doubted its basins"}, "notes_on_the_results": {"doubts": ["From its start at the searched site the grains slid by 0.5 Å, and neighbours' distances changed by up to 0.7 Å. So the boundary has changed its form, and the added resistance includes that.", "In r²SCAN and PBEsol and LAK this cell or the clean one lacks the second, refined self-consistent run, so their difference is less sure."]}}], "the_boundary": {"about": "In r²SCAN, for the clean boundary in the periodic bicrystal. A bond joins unlike atoms within 3.1 Å. An atom is disturbed if its neighbours lie, as a root mean square, over a tenth of the shortest bond from their places in either grain.", "lattice_constants_A": [2.864, 2.864, 2.864], "energy_J_m2": 1.22, "excess_volume_A3_per_A2": 0.39, "repeat's_area_A2": 25.9, "the_boundary's_plane_is": "a mirror", "disturbed_atoms_per_nm2": 38.6, "net_bonds_missing_per_nm2": 15.4, "shortest_distances_A": {"bicrystal": {"Al–Al": 2.55, "Al–Ni": 2.41, "Ni–Ni": 2.36}, "bulk": {"Al–Al": 2.86, "Al–Ni": 2.48, "Ni–Ni": 2.86}}}, "structure_at_3.86_guests_per_nm2": {"guest's_place_among_the_atoms_between_counted_from_0": 17, "repeat_in_the_plane_A": [[2.8638, 0.0, 0.0], [0.0, 9.056, 0.0]], "lower_crystal": {"fills_the_heights_below_A": 3.363, "vectors_A": [[2.8638, 0.0, 0.0], [0.0, 9.056, 0.0], [0.0, -2.7168, 0.9056]], "atoms_A": [["Ni", 0.001, 0.037, 6.532], ["Al", 1.433, -0.869, 8.343]]}, "atoms_between_A": [["Al", 1.433, 3.649, 3.826], ["Ni", 0.001, 8.192, 3.8], ["Al", 1.433, 0.94, 4.741], ["Ni", 0.001, 5.487, 4.698], ["Al", 1.433, 7.301, 5.615], ["Ni", 0.001, 2.735, 5.664], ["Al", 1.433, 4.591, 6.485], ["Ni", 0.001, 0.016, 6.571], ["Ni", 0.001, 6.413, 7.409], ["Al", 1.433, 1.802, 7.491], ["Ni", 0.001, 3.721, 8.248], ["Al", 1.433, 8.197, 8.418], ["Al", 1.433, 5.501, 9.208], ["Ni", 0.001, 0.812, 9.499], ["Al", 1.433, 2.77, 9.989], ["Ni", 0.001, 7.315, 10.236], ["Ni", 0.001, 4.544, 10.977], ["Ta", 1.433, 0.083, 11.716], ["Ni", 0.001, 2.156, 11.748], ["Al", 1.433, 6.261, 11.87], ["Al", 1.433, 3.439, 13.18], ["Ni", 0.001, 7.635, 13.361], ["Ni", 0.001, 1.283, 14.02], ["Al", 1.432, 5.892, 14.448], ["Al", 1.433, 8.631, 15.073], ["Ni", 0.001, 4.03, 15.162], ["Al", 1.433, 2.214, 15.921], ["Ni", 0.001, 6.849, 16.138], ["Ni", 0.001, 0.46, 16.9], ["Al", 1.433, 4.969, 16.99], ["Ni", 0.001, 3.122, 17.78], ["Al", 1.433, 7.732, 17.895], ["Al", 1.433, 1.352, 18.735], ["Ni", 0.001, 5.905, 18.778], ["Al", 1.433, 4.06, 19.638], ["Ni", 0.001, 8.616, 19.698], ["Al", 1.433, 6.792, 20.588], ["Ni", 0.001, 2.256, 20.549], ["Al", 1.433, 0.458, 21.485], ["Ni", 0.001, 4.969, 21.466], ["Al", 1.433, 3.164, 22.372], ["Ni", 0.001, 7.696, 22.399]], "upper_crystal": {"fills_the_heights_above_A": 22.835, "vectors_A": [[-2.8638, 0.0, 0.0], [0.0, -9.056, 0.0], [0.0, 2.7168, 0.9056]], "atoms_A": [["Ni", 2.865, 3.165, 17.854], ["Al", 1.433, 4.071, 19.666]]}}, "run_times": ["r²SCAN relaxation between two leads, in our DFT code (74 atoms): 13 s on one H200.", "r²SCAN relaxation of a bicrystal and its third vector, in our DFT code (168 atoms): 153 s on 32 vCPUs (Intel Xeon).", "r²SCAN relaxation of a bicrystal and its third vector, in our DFT code (168 atoms): 9 s on one H200.", "r²SCAN relaxation between two leads, in our DFT code (222 atoms): 845 s on 32 vCPUs (AMD EPYC).", "r²SCAN transmission in our DFT code, 2 runs (110 to 330 atoms): 73 to 271 s each on one H100.", "PBEsol transmission in our DFT code (330 atoms): 261 s on one H100.", "LAK transmission in our DFT code (330 atoms): 248 s on one H100.", "r²SCAN transmission in our DFT code (110 atoms): 701 s on 32 vCPUs (Intel Xeon).", "PBEsol transmission in our DFT code, 2 runs (110 atoms): 634 to 1,275 s each on 32 vCPUs (AMD EPYC 9755, Intel Xeon).", "LAK transmission in our DFT code, 2 runs (110 atoms): 536 to 1,020 s each on 32 vCPUs (AMD EPYC, Intel Xeon).", "r²SCAN relaxation of a bicrystal and its third vector, in our DFT code, 2 runs (56 atoms): 21 to 181 s each on 16 vCPUs (AMD EPYC, Intel Xeon Platinum 8375C).", "r²SCAN relaxation between two leads, in our DFT code (74 atoms): 11 s on one H100."]}